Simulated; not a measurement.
{"series": "Loss of iPr from Si(iPr)Z3 as a radical, in the gas", "what_changes": "the ligand Z, which stays", "about": "These values are gathered from the members' own records, and the series may have further members that aren't given here. A pair of members is compared in the methods that have both. The methods disagree on it if two put it in opposite orders, each by more than any stated margin, and it's otherwise too close to tell if one is within that margin. Signs are counted likewise. A percentage is null where the mean size is within the margin. Agreement between methods doesn't show that they're right.", "quantities": [{"quantity": "the reaction's enthalpy at 298 K, in kJ/mol", "methods_and_checks": ["Single points, in Gaussian bases, on PBE0-D3(BJ) structures, with shared vibrational and spin–orbit terms. CCSD(T) is in a triple-zeta basis, with MP2's correction to quadruple zeta. A member may never have been made. The check that follows covers only the members that are marked as within it. On 36 measured main-group bond enthalpies (nearly all to H, halogens or alkyls, and none of them to Ga or In), ωB97M-V is off by a mean of 10 kJ/mol (3.1%), and passes the marks that were set beforehand."], "members": [{"member": "SiH3(iPr) (Z = H)", "note": "It's within the check.", "ωB97M-V": 342.9, "PBE0-D3(BJ)": 321.0, "r²SCAN-D4": 302.9, "ωB97M(2)": 345.9, "CCSD(T)": 338.8}, {"member": "SiMe3(iPr) (Z = Me)", "note": "It's within the check.", "ωB97M-V": 361.2, "PBE0-D3(BJ)": 333.4, "r²SCAN-D4": 316.4, "ωB97M(2)": 361.7, "CCSD(T)": 356.3}, {"member": "Si(iPr)4 (Z = iPr, isopropyl)", "note": "It's within the check.", "ωB97M-V": 352.3, "PBE0-D3(BJ)": 322.1, "r²SCAN-D4": 303.0, "ωB97M(2)": 349.5, "CCSD(T)": 344.6}, {"member": "Si(iPr)F3 (Z = F)", "note": "It's within the check.", "ωB97M-V": 398.8, "PBE0-D3(BJ)": 373.3, "r²SCAN-D4": 356.7, "ωB97M(2)": 397.2, "CCSD(T)": 395.3}, {"member": "Si(iPr)Cl3 (Z = Cl)", "note": "It's within the check.", "ωB97M-V": 372.5, "PBE0-D3(BJ)": 347.0, "r²SCAN-D4": 327.3, "ωB97M(2)": 376.7, "CCSD(T)": 370.6}, {"member": "Si(iPr)(NMe2)3 (Z = NMe2, dimethylamido)", "note": "It's within the check.", "ωB97M-V": 364.0, "PBE0-D3(BJ)": 331.3, "r²SCAN-D4": 311.3, "ωB97M(2)": 362.0, "CCSD(T)": 357.5}, {"member": "Si(iPr)(OMe)3 (Z = OMe, methoxo)", "note": "It's within the check.", "ωB97M-V": 382.0, "PBE0-D3(BJ)": 353.4, "r²SCAN-D4": 334.1, "ωB97M(2)": 380.1, "CCSD(T)": 377.2}], "agreement": {"margin": 4.0, "all methods": {"on_each_member's_sign": {"agree": 7, "disagree": 0}, "on_each_pair's_order": {"agree": 18, "disagree": 0, "too_close_to_tell": 3}}, "PBE0-D3(BJ) against ωB97M-V": {"on_each_member's_sign": {"agree": 7, "disagree": 0}, "on_each_pair's_order": {"agree": 19, "disagree": 0, "too_close_to_tell": 2}, "mean_difference": -27.5, "mean_absolute_difference_as_percent_of_the_mean_size": 7.5, "mean_absolute_difference_in_changes_between_members_as_percent_of_their_mean_size": 18.8}, "r²SCAN-D4 against ωB97M-V": {"on_each_member's_sign": {"agree": 7, "disagree": 0}, "on_each_pair's_order": {"agree": 19, "disagree": 0, "too_close_to_tell": 2}, "mean_difference": -46.0, "mean_absolute_difference_as_percent_of_the_mean_size": 12.5, "mean_absolute_difference_in_changes_between_members_as_percent_of_their_mean_size": 23.3}, "ωB97M(2) against ωB97M-V": {"on_each_member's_sign": {"agree": 7, "disagree": 0}, "on_each_pair's_order": {"agree": 18, "disagree": 0, "too_close_to_tell": 3}, "mean_difference": -0.0857, "mean_absolute_difference_as_percent_of_the_mean_size": 0.6, "mean_absolute_difference_in_changes_between_members_as_percent_of_their_mean_size": 14.0}, "CCSD(T) against ωB97M-V": {"on_each_member's_sign": {"agree": 7, "disagree": 0}, "on_each_pair's_order": {"agree": 20, "disagree": 0, "too_close_to_tell": 1}, "mean_difference": -4.77, "mean_absolute_difference_as_percent_of_the_mean_size": 1.3, "mean_absolute_difference_in_changes_between_members_as_percent_of_their_mean_size": 10.2}}}, {"quantity": "the length of the bond that breaks, in Å", "methods_and_checks": ["Relaxed in PBE0-D3(BJ), in the DFT code. On 33 measured gas-phase bond lengths, PBE0-D3(BJ) is off by a mean of 0.009 Å (0.5%), and passes the marks that were set beforehand."], "members": [{"member": "SiH3(iPr) (Z = H)", "PBE0-D3(BJ)": 1.883}, {"member": "SiMe3(iPr) (Z = Me)", "PBE0-D3(BJ)": 1.893}, {"member": "Si(iPr)4 (Z = iPr, isopropyl)", "PBE0-D3(BJ)": 1.904}, {"member": "Si(iPr)F3 (Z = F)", "PBE0-D3(BJ)": 1.842}, {"member": "Si(iPr)Cl3 (Z = Cl)", "PBE0-D3(BJ)": 1.86}, {"member": "Si(iPr)(NMe2)3 (Z = NMe2, dimethylamido)", "PBE0-D3(BJ)": 1.888}, {"member": "Si(iPr)(OMe)3 (Z = OMe, methoxo)", "PBE0-D3(BJ)": 1.861}]}]}